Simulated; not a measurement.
{"material": "amorphous ZrO₂ on AlGaAs₂", "family": "amorphous insulators on silicon, germanium and other cubic channels", "design": {"channel": "AlGaAs2", "host": "Zr", "guest": null, "share": 0.1, "nitrogen": 0}, "what": "band alignment of amorphous ZrO₂ and AlGaAs₂(001), as the mean of 10 stacks", "method": "A stack is periodic, with two abrupt interfaces on AlGaAs₂(001), and has no native oxide, interlayer, hydrogen or fixed charge. Both of the channel's faces end in Al and Ga. The insulator has just enough extra anions to take the electrons of the faces' cut bonds. The channel is an unstrained, ordered cell of eight atoms, and not a random alloy. The insulator was melted and quenched between the faces by the learned potential PET-MAD, with every mass set to 25 u, under restraints that keep the channel whole, its back bonds free of anions, the anions apart and the film unpolarised. Then r²SCAN relaxed it for up to about eight steps at one k-point, with the channel's inner planes held, and lined up the two sides by the potentials at their atoms. The insulator's edges are medians over 6 cells of the glass alone, which PET-MAD quenched and r²SCAN relaxed. They are from PBE0 with 1/ε∞ of exact exchange, in one snapshot of PET-MAD's zero-point and 300 K vibrations. The channel's edges are HSE06's at r²SCAN's lattice, with the valence edge raised as spin–orbit coupling raises r²SCAN's. The code is our DFT code, but for the channel's lattice and spin–orbit shift and the glass's ε∞, which are VASP's. The optical permittivity is from r²SCAN in VASP.", "check_against_measurements": {"summary": "This method failed its check, against internal photoemission from one group on 12 channels and photoemission from seven groups on silicon. Between channels, a change in the insulator's conduction edge over the channel's valence edge was 0.68 eV off (root mean square), where 0.5 was allowed and predicting no change gives 0.70. A change of insulator was 0.69 eV off for electrons, against 0.64, and 0.87 for holes, against 0.92. Without silica, both were about twice as far off as predicting no change. Against internal photoemission, the conduction edges of insulators other than silica lay 0.5 eV too low on silicon, on average, and 0.5 eV too high on germanium. Barriers for holes were 0.7 eV too high on average, and Al₂O₃'s and HfO₂'s on silicon 0.9 to 2.3 eV too high. Nine of the alloy channels weren't compared, SiGe among them. The channel's gap, which the barrier for electrons subtracts, is unchecked, as are the density, the permittivity and the bonds.", "properties": {}}, "caveats": ["The potential feels no long-range field, and it sets where the ions near the interface end up, and so the interface's dipole. Melting eight pairs again in r²SCAN moved their mean barriers by up to 0.7 eV, and the standard errors leave that out.", "A stack has a gap if r²SCAN gives it over 0.3 eV at its one k-point. The others are averaged in, and the mean is unsound if they are the majority.", "By our own rule, a cell is partly crystallised if its cations' strongest Bragg peak is over half a perfect crystal's. Glassy ones have 0.15 to 0.4 of it, and some lie between.", "The hybrid's gaps of these glasses can miss those of real films by about 2 eV either way. Silica's is 9.9 eV against a measured 8.9 (Afanas'ev and Stesmans, 2000)."], "percent_of_stacks_with_a_gap": 100.0, "channel_gap_ev": 1.736, "values": {"electron_barrier_ev": 0.765, "hole_barrier_ev": 2.947, "insulator_gap_ev": 5.448, "density_g_cm3": 5.262, "optical_permittivity": 4.525}, "standard_errors_of_sampling": {"electron_barrier_ev": 0.07, "hole_barrier_ev": 0.067, "insulator_gap_ev": 0.046, "density_g_cm3": 0.034, "optical_permittivity": 0.04}, "standard_deviation_between_stacks_ev": 0.196, "with_the_glass_edges_from": {"r2scan": {"electron_barrier_ev": 0.339, "hole_barrier_ev": 2.185}, "hse06": {"electron_barrier_ev": 0.7, "hole_barrier_ev": 2.897}, "dielectric_dependent_pbe0_at_rest": {"electron_barrier_ev": 0.977, "hole_barrier_ev": 3.127}}, "partly_crystallised_but_counted_with_the_rest": {"stacks": "0 of 10", "cells_of_the_glass": "0 of 6"}, "definitions": "The barrier for holes is the channel's valence edge less the insulator's, and that for electrons is the insulator's conduction edge less the channel's. By our own rule, the glass's valence edge passes over one filled level for every 20 anions, which in oxides usually puts it 0.2 to 0.7 eV under the highest, and with nitrogen can put it further. Its conduction edge passes over up to as many empty levels that are spread over fewer than ten atoms.", "run_times": ["r²SCAN and HSE06 on the channel's crystal in our DFT code (8 atoms): 41 s on 16 vCPUs (AMD EPYC).", "melt, quench and vibrations of the glass with PET-MAD, 6 runs (99 atoms): 888 to 1,535 s each on 4 vCPUs (AMD EPYC, Intel Xeon).", "r²SCAN relaxation of the glass in our DFT code, 6 runs (99 atoms): 70 to 394 s each on 16 vCPUs (AMD EPYC, Intel Xeon).", "levels of the glass in our DFT code, once with HSE06 and twice with dielectric-dependent PBE0, 6 runs (99 atoms): 195 to 486 s each on 16 vCPUs (AMD EPYC, Intel Xeon).", "melt and quench of the insulator on the channel with PET-MAD, 10 runs (226 atoms): 1,112 to 1,556 s each on 16 vCPUs (AMD EPYC, Intel Xeon).", "r²SCAN relaxation of the stack in our DFT code, 10 runs (226 atoms): 187 to 436 s each on 16 vCPUs (AMD EPYC, Intel Xeon)."]}